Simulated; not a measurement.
{"formula": "Nb3TeBr4Cl3", "space_group": "P3m1", "property": "Bader charges", "method": {"name": "r²SCAN+rVV10, with Bader's analysis of the density", "program": "our DFT code", "known_error": "In our tests on over 100 crystals, our DFT code's and VASP's mean charges of an element differed by 0.01 e in the median, and by about 0.3 e at most, in perchlorates, where our DFT code's match a calculation with all the electrons."}, "notes": ["A Bader charge is not an oxidation state: in a salt it's usually smaller, and in an alloy it also counts how the atoms share the space.", "Our own script averages the atoms' charges, and gives any maximum of the density on a bond between two like atoms of a non-metal or metalloid to those atoms.", "The values leave out spin–orbit coupling."], "caution": "The crystal's structure or ground state is in some doubt; see the notes after the results.", "structure": {"cell": {"a": 7.103, "c": 6.597}, "sites": [["Nb", "3d", 0.1362, 0.8638, 0], ["Te", "1a", 0, 0, 0.3199], ["Br", "1b", "1/3", "2/3", 0.7745], ["Br", "3d", 0.5013, 0.4987, 0.2148], ["Cl", "3d", 0.8358, 0.1642, 0.7657]], "relaxed_in": "r²SCAN+rVV10", "starting_structure": "a calculated one, made by putting other elements into a structure from the Materials Project or the Crystallography Open Database and relaxing it with the learned potential PET-OMat"}, "values": {"mean_charges_e": {"Nb": 1.49, "Te": -0.39, "Br": -0.57, "Cl": -0.59}, "mean_basin_volumes_Å3": {"Nb": 14.0, "Te": 34.4, "Br": 32.2, "Cl": 27.3}}, "ground_state": {"method": "r²SCAN+rVV10", "program": "our DFT code", "energy_above_hull_meV_per_atom": 2, "magnetic_order": "none"}, "notes_on_the_results": {"notes": ["The remaining notes are on the crystal's structure and ground state.", "At its size, the gap in r²SCAN+rVV10 is typically 20 to 40% too narrow, by our tests, and can be under half the real one."]}, "run_times": {"this_property": ["Our DFT code, r²SCAN+rVV10 single point with Bader charges (11 atoms, 144 k-points): 34 s on 4 vCPUs (Intel Xeon)."]}}